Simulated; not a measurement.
{"formula": "AgNO2", "space_group": "Imm2", "property": "a calculation that gave no result", "of": {"calculation": "band gap's change with temperature"}, "method": {"name": "the non-adiabatic theory of Allen, Heine and Cardona, with r²SCAN's electrons and harmonic phonons from displaced atoms in a supercell", "program": "VASP 6.6.1, and our DFT code for the ground state and the response to a field"}, "notes": ["The remaining notes are on the crystal's structure and ground state.", "r²SCAN+rVV10 puts Cu's and Ag's filled d levels too high, so such a compound's gap is typically 0.8 to 1.5 eV too narrow, and can close."], "caution": "The crystal's structure or ground state is in some doubt; see the notes after the results.", "structure": {"cell": {"a": 3.159, "b": 6.336, "c": 5.115}, "sites": [["Ag", "2a", 0, 0, 0], ["N", "2a", 0, 0, 0.4414], ["O", "4d", 0, 0.1662, 0.5738]], "relaxed_in": "r²SCAN+rVV10", "starting_structure": "a measured one from the Crystallography Open Database"}, "ground_state": {"method": "r²SCAN+rVV10", "program": "our DFT code", "energy_above_hull_meV_per_atom": 103, "magnetic_order": "none"}, "notes_on_the_results": {"notes": ["In r²SCAN it has an imaginary phonon, of 1i meV, away from Γ, so there are no harmonic vibrations to average over. So soft a mode depends on the functional and the meshes, and needn't mean that the crystal distorts. That phonon's wave vector is (0, 0.5, 0.5), in the reciprocal axes of the cell that is given. In a first supercell, of 96 atoms, a phonon branch came out imaginary or nearly so between the calculated wave vectors, so the run was repeated in one of 192 atoms, whose result this is. In the first supercell the gap's shifts at a fixed lattice, at 0 and 300 K, were −315 and −661 meV, with a slope of −1.420 meV/K, and may be far off.", "The vibrations are calculated without rVV10, in the cell that was relaxed with it, so this may come from the calculation and not from the crystal.", "The remaining notes are on the crystal's structure and ground state.", "Its volume ends 9% smaller and its cell's a ends 10% shorter than in the measured structure from which it began, which is beyond the usual error.", "The crystal's strongest bonds, judged by their lengths, formed chains before its relaxation, and now form a three-dimensional network."]}, "run_times": {"this_calculation": ["Our DFT code, r²SCAN single point (4 atoms, 288 k-points): 8 s on 4 vCPUs (AMD EPYC).", "Our DFT code, r²SCAN DFPT permittivity and Born charges with their ground state (4 atoms, 288 k-points, further k-points of its own for the field's response): 52 s on 4 vCPUs (Intel Xeon).", "The learned potential PET-OMAD, relaxation, and quasi-harmonic phonons in supercells (4-atom unit cell): 50 s on 4 vCPUs (Intel Xeon).", "The learned potential PET-MAD, relaxation, and quasi-harmonic phonons in supercells (4-atom unit cell): 75 s on 4 vCPUs (Intel Xeon)."]}}